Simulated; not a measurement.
{"formula": "InSb2Se", "space_group": "R3m", "property": "Bader charges", "method": {"name": "r²SCAN+rVV10, with Bader's analysis of the density", "program": "our DFT code", "known_error": "In our tests on over 100 crystals, our DFT code's and VASP's mean charges of an element differed by 0.01 e in the median, and by about 0.3 e at most, in perchlorates, where our DFT code's match a calculation with all the electrons."}, "notes": ["Sites are numbered by element in the order of the structure's list, and are given only where an element's atoms differ by 0.05 e or more.", "A Bader charge is not an oxidation state: in a salt it's usually smaller, and in an alloy it also counts how the atoms share the space.", "Our own script averages the atoms' charges, and gives any maximum of the density on a bond between two like atoms of a non-metal or metalloid to those atoms.", "Electrons between the atoms, as in an electride, count as an atom's unless the density has a maximum there.", "The values leave out spin–orbit coupling."], "values": {"mean_charges_e": {"In": 0.77, "Sb": 0.01, "Se": -0.79}, "charges_of_unlike_sites_e": {"Sb1": -0.14, "Sb2": 0.17}, "mean_basin_volumes_Å3": {"In": 21.8, "Sb": 30.7, "Se": 31.1}}, "structure": {"cell": {"a": 4.101, "c": 23.565}, "sites": [["In", "3a", 0, 0, 0], ["Sb", "3a", 0, 0, 0.2374], ["Sb", "3a", 0, 0, 0.5008], ["Se", "3a", 0, 0, 0.7233]], "relaxed_in": "r²SCAN+rVV10", "starting_structure": "a calculated one from the Alexandria database"}, "ground_state": {"method": "r²SCAN+rVV10", "program": "our DFT code", "energy_above_hull_meV_per_atom": 80, "magnetic_order": "none"}, "run_times": {"this_property": ["Our DFT code, r²SCAN+rVV10 single point with Bader charges (4 atoms, 2,048 k-points): 43 s on 4 vCPUs (AMD EPYC)."]}}